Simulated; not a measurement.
{"material": "amorphous Hf₅₅Si₃₅Al₁₀ oxynitride with 38% N", "family": "amorphous high-κ oxides", "design": {"base": "Hf", "second": "Al", "second_percent": 10, "third": "Si", "third_percent": 35, "fourth": null, "fourth_percent": 0, "nitrogen": 38}, "nominal_atomic_percent": {"Al": 3.79, "Hf": 20.84, "N": 23.6, "O": 38.5, "Si": 13.26}, "method": "One cell of this glass, which learned potentials quenched from the melt and DFT then relaxed. One cell's values scatter about the glass's. Springs kept the hot anions from pairing. So fast a quench leaves more disorder than a real glass has, and the composition may really crystallise or unmix. VASP then calculated the cells in r²SCAN+rVV10 at one k-point, without spin. A cell counts as relaxed if no force is over 0.15 eV/Å. A learned potential proposes how the ions follow a strain or a field, and directions in which it slides are pinned. That can leave one cell's modulus a fifth too high. The moduli are Voigt's averages, an upper bound. Neighbours are counted within 1.32 times the cation's usual distance to its three nearest anions, and their means are over the cations. The mean bond length averages each kind of bond's median. The formation energy is from the elements' crystals and molecules, whose runs had their own cutoff and k-meshes, with no correction. The electrons' responses are plain r²SCAN's. The spectrum is of independent electrons on a finer mesh, with the empty bands raised by HSE06's shift. Tauc's line is fitted where α is 30,000 to 200,000 per cm, and no gap is given where it ends well below the cells' lowest transitions. The index is at 633 nm, from ε∞ in a finite field, with that spectrum's dispersion.", "check_against_measurements": {"summary": "Against measurements on dense films and bulk glasses of oxides and oxynitrides, this method's mean error, and its root-mean-square error in a change, were: density 1% low and 5% (45 cases); Young's modulus 18% low and 21% (29 cases); index 1% high and 3% (34 cases); dielectric constant κ 3% low and 37% (76 cases); Tauc gap 13% low and 23% (31 cases, and 1 with no value). Over amorphous materials of all sorts, they were 1% high and 2% for 50 bond lengths, and 1% high and 13% for 53 coordination numbers. No formation energy or thermal conductivity was compared.", "properties": {"density": {"bar": "met", "least_change_taken_as_resolved": "12%"}, "Young's modulus": {"bar": "missed, with an error in a change of 21% (23% among films), against a bar of 11% and 64% for predicting no change", "least_change_taken_as_resolved": "26%"}, "refractive index": {"bar": "missed, with an error in a change of 4.1% among films, against a bar of 3.5% and 19% for predicting no change", "least_change_taken_as_resolved": "7%"}, "dielectric constant κ": {"bar": "missed, with an error in a change of 37% (45% among films), against a bar of 15% and 90% for predicting no change", "least_change_taken_as_resolved": "57%"}, "Tauc gap": {"bar": "missed, with an error in a change of 23%, against a bar of 9% and 39% for predicting no change", "least_change_taken_as_resolved": "26%"}, "mean bond length": {"bar": "missed, with an error in a change of 2.7% among films, against a bar of 2% and 22% for predicting no change", "least_change_taken_as_resolved": "4%"}, "mean coordination number": {"bar": "missed, with an error in a change of 13% (15% among films), against a bar of 10% and 69% for predicting no change", "least_change_taken_as_resolved": "17%"}}}, "atoms_in_the_cell": {"Al": 4, "Hf": 21, "N": 24, "O": 40, "Si": 14}, "density_g_per_cm3": 6.887, "youngs_modulus_gpa": 153.983, "mean_coordination": 5.154, "mean_bond_length_angstrom": 1.987, "formation_energy_ev_per_atom": -2.581, "static_dielectric_constant": 14.575, "refractive_index": 2.105, "tauc_gap_ev": 3.955, "bulk_modulus_gpa": 120.079, "shear_modulus_gpa": 59.856, "electronic_dielectric_constant": 4.259, "hse06_gap_between_levels_at_gamma_ev": 3.774, "failures": [], "structure_from_the_learned_potential": {"cubic_cell_side_angstrom": 10.835, "positions_angstrom": {"Al": [[6.675, 5.263, 7.912], [4.545, 2.058, 5.599], [0.207, 5.926, 4.864], [5.492, 10.22, 9.037]], "Hf": [[4.331, 4.656, 2.544], [4.332, 5.527, 10.098], [9.061, 0.747, 1.671], [7.474, 5.425, 1.451], [2.628, 7.588, 4.581], [4.337, 1.807, 10.577], [4.246, 10.231, 3.495], [9.364, 3.069, 9.087], [4.079, 7.706, 1.831], [1.543, 1.662, 2.122], [1.424, 4.45, 10.459], [5.734, 7.415, 4.748], [3.545, 5.118, 6.75], [8.188, 10.621, 9.662], [7.641, 4.812, 4.514], [0.494, 9.157, 7.781], [7.663, 8.478, 2.393], [0.178, 9.11, 2.82], [8.857, 7.039, 6.438], [1.511, 2.179, 7.789], [1.613, 0.113, 5.487]], "N": [[0.298, 0.002, 1.311], [1.938, 4.205, 7.579], [8.6, 2.913, 5.212], [6.134, 1.122, 9.304], [4.093, 9.666, 8.033], [6.841, 5.937, 6.066], [2.68, 3.479, 2.811], [2.714, 8.825, 2.855], [0.291, 4.049, 4.266], [10.595, 4.948, 9.182], [2.012, 8.955, 6.274], [5.644, 8.934, 2.669], [7.061, 6.452, 3.184], [4.52, 9.283, 5.185], [9.464, 8.976, 6.871], [4.271, 6.511, 3.575], [4.037, 7.125, 6.323], [7.428, 3.661, 8.492], [10.358, 3.408, 7.178], [6.86, 9.082, 9.277], [1.686, 9.623, 9.547], [0.012, 6.313, 6.727], [3.698, 3.689, 5.26], [6.197, 1.959, 6.481]], "O": [[5.695, 4.85, 0.899], [2.982, 1.208, 8.94], [3.117, 1.201, 6.263], [3.453, 3.639, 10.421], [4.802, 7.684, 10.724], [4.28, 10.467, 10.384], [5.115, 1.315, 3.969], [4.885, 4.684, 8.121], [8.065, 8.483, 4.752], [7.296, 7.354, 0.604], [7.946, 10.109, 0.723], [7.481, 1.47, 2.648], [0.591, 1.852, 5.508], [9.787, 7.317, 10.192], [6.151, 3.698, 3.383], [0.68, 0.232, 7.389], [6.15, 6.363, 9.27], [8.382, 6.251, 8.249], [8.324, 1.372, 7.734], [9.266, 5.924, 4.755], [5.249, 2.211, 1.479], [0.666, 2.583, 9.558], [2.062, 5.587, 4.931], [8.918, 1.589, 10.549], [9.649, 7.565, 2.013], [0.565, 5.809, 0.897], [3.413, 5.861, 1.188], [0.448, 3.4, 1.35], [2.326, 0.511, 3.626], [8.9, 4.304, 2.542], [0.746, 8.447, 0.795], [0.642, 7.437, 3.979], [2.519, 5.933, 9.55], [10.081, 9.886, 9.684], [8.229, 0.215, 5.37], [10.653, 9.991, 4.715], [8.573, 4.949, 10.628], [10.234, 1.946, 2.942], [2.817, 1.218, 0.834], [9.092, 9.893, 2.884]], "Si": [[2.235, 3.991, 4.345], [0.367, 4.89, 7.574], [6.344, 7.741, 10.121], [7.836, 1.633, 6.026], [10.605, 7.146, 0.752], [6.061, 2.124, 2.859], [6.744, 2.169, 8.121], [3.094, 10.396, 9.214], [0.54, 9.89, 10.742], [9.094, 9.689, 5.367], [10.276, 3.006, 5.515], [3.734, 8.797, 6.668], [10.342, 3.567, 2.694], [9.29, 5.925, 9.551]]}}, "structure_relaxed_by_dft": {"cubic_cell_side_angstrom": 10.801, "positions_angstrom": {"Al": [[6.658, 5.238, 7.883], [4.522, 2.053, 5.592], [0.203, 5.912, 4.865], [5.49, 10.185, 9.011]], "Hf": [[4.298, 4.639, 2.517], [4.327, 5.514, 10.043], [9.035, 0.744, 1.68], [7.434, 5.384, 1.436], [2.601, 7.567, 4.566], [4.329, 1.789, 10.541], [4.24, 10.216, 3.466], [9.335, 3.069, 9.103], [4.008, 7.69, 1.797], [1.552, 1.651, 2.114], [1.434, 4.421, 10.437], [5.713, 7.4, 4.713], [3.53, 5.107, 6.729], [8.179, 10.592, 9.622], [7.613, 4.794, 4.502], [0.473, 9.121, 7.762], [7.634, 8.462, 2.375], [0.187, 9.071, 2.813], [8.809, 7.025, 6.418], [1.514, 2.161, 7.759], [1.609, 0.114, 5.466]], "N": [[0.293, 0.003, 1.299], [1.937, 4.187, 7.56], [8.576, 2.907, 5.191], [6.116, 1.114, 9.281], [4.103, 9.646, 8.0], [6.812, 5.933, 6.048], [2.648, 3.464, 2.789], [2.651, 8.816, 2.86], [0.288, 4.045, 4.253], [10.576, 4.937, 9.165], [2.006, 8.939, 6.268], [5.601, 8.898, 2.624], [7.04, 6.426, 3.162], [4.491, 9.253, 5.155], [9.401, 8.966, 6.861], [4.236, 6.507, 3.54], [4.025, 7.103, 6.313], [7.405, 3.656, 8.495], [10.317, 3.4, 7.171], [6.86, 9.049, 9.229], [1.696, 9.563, 9.507], [0.022, 6.315, 6.721], [3.697, 3.681, 5.227], [6.173, 1.974, 6.467]], "O": [[5.655, 4.822, 0.865], [2.959, 1.198, 8.935], [3.105, 1.207, 6.272], [3.442, 3.614, 10.376], [4.796, 7.647, 10.68], [4.289, 10.415, 10.359], [5.094, 1.324, 3.964], [4.875, 4.646, 8.085], [8.035, 8.454, 4.723], [7.289, 7.312, 0.593], [7.941, 10.064, 0.716], [7.455, 1.462, 2.656], [0.635, 1.881, 5.502], [9.767, 7.305, 10.153], [6.136, 3.708, 3.355], [0.661, 0.235, 7.36], [6.136, 6.342, 9.218], [8.365, 6.225, 8.22], [8.3, 1.371, 7.718], [9.236, 5.898, 4.757], [5.227, 2.214, 1.478], [0.664, 2.567, 9.545], [2.06, 5.565, 4.929], [8.888, 1.58, 10.532], [9.626, 7.553, 2.004], [0.571, 5.786, 0.903], [3.372, 5.829, 1.16], [0.424, 3.377, 1.331], [2.336, 0.518, 3.617], [8.86, 4.281, 2.539], [0.773, 8.416, 0.788], [0.62, 7.412, 3.977], [2.514, 5.927, 9.502], [10.069, 9.862, 9.635], [8.165, 0.216, 5.344], [10.619, 9.972, 4.709], [8.557, 4.917, 10.59], [10.214, 1.926, 2.954], [2.842, 1.156, 0.859], [9.064, 9.872, 2.895]], "Si": [[2.224, 3.966, 4.334], [0.373, 4.878, 7.559], [6.34, 7.713, 10.078], [7.805, 1.636, 6.01], [10.583, 7.126, 0.75], [6.041, 2.128, 2.855], [6.718, 2.175, 8.111], [3.099, 10.349, 9.184], [0.558, 9.862, 10.705], [9.053, 9.67, 5.341], [10.245, 3.002, 5.512], [3.725, 8.774, 6.649], [10.303, 3.55, 2.693], [9.272, 5.908, 9.521]]}}, "run_times": ["melt and quench on the learned potential PET-MAD-S 1.6 (with VASP's single points, to correct its pressure), 6 runs (98 to 103 atoms): 3,064 to 5,753 s each on 4 vCPUs (AMD EPYC, Intel Xeon).", "r²SCAN+rVV10 relaxation in VASP, 6 runs (98 to 103 atoms): 313 to 965 s each on 16 vCPUs (AMD EPYC).", "r²SCAN response to a field in VASP, 4 runs (98 to 103 atoms): 638 to 1,876 s each on 16 vCPUs (AMD EPYC, Intel Xeon).", "r²SCAN+rVV10 force constants in VASP, 4 runs (98 to 103 atoms): 521 to 829 s each on 16 vCPUs (AMD EPYC, Intel Xeon).", "r²SCAN+rVV10 elastic constants in VASP, 6 runs (98 to 103 atoms): 832 to 1,169 s each on 16 vCPUs (AMD EPYC, Intel Xeon).", "HSE06 levels in VASP, 4 runs (98 to 103 atoms): 150 to 183 s each on 16 vCPUs (AMD EPYC, Intel Xeon).", "r²SCAN optical spectrum in VASP, 4 runs (98 to 103 atoms): 505 to 905 s each on 16 vCPUs (AMD EPYC, Intel Xeon)."]}